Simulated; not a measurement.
{"formula": "CdCr2Se4", "space_group": "Fd-3m", "property": "sound speeds, the Debye temperature, and rough estimates of the thermal conductivity", "method": {"name": "Christoffel's equation for sound, starting from the crystal as relaxed in LAK", "program": "VASP 6.6.1", "run_in": "LAK", "by_quantity": ["Debye temperature, longitudinal speed of sound, transverse speed of sound: LAK, from the elastic constants"], "in_general": "The elastic constants, from strained cells in the ground state's own method, give the speeds and the Debye temperature. Cahill's model gives the conductivity of a glass, and Slack's formula a rough one for the crystal, with no scattering calculated and the anharmonicity guessed from Poisson's ratio. In our test on 51 measured crystals, with r²SCAN's elastic constants, Slack's was typically off by a factor of 2.6, either way. The ground state's own program gives the stresses. Our own scripts fit the elastic constants to them, and apply the published formulas."}, "structure": {"origin_choice": 2, "cell": {"a": 10.977}, "sites": [["Cd", "8a", 0.125, 0.125, 0.125], ["Cr", "16d", 0.5, 0.5, 0.5], ["Se", "32e", 0.2648, 0.2648, 0.2648]], "relaxed_in": "LAK", "starting_structure": "a measured one from the Crystallography Open Database"}, "values": {"longitudinal_sound_speed_of_a_polycrystal_in_km/s": 4.44, "shear_sound_speed_of_a_polycrystal_in_km/s": 2.3, "Debye_mean_of_the_sound_speeds_in_km/s": 2.55, "highest_sound_speed_in_any_direction_in_km/s": 4.72, "lowest_sound_speed_in_any_direction_in_km/s": 1.83, "acoustic_impedance_of_a_polycrystal_in_MRayl": 23.8, "Debye_temperature_from_the_elastic_constants_in_K": 264, "least_lattice_thermal_conductivity_at_300_K_by_Cahill's_model_in_W/(m_K)": 0.58, "lattice_thermal_conductivity_at_300_K_by_Slack's_formula_in_W/(m_K)": 2.0}, "notes_on_the_results": {"notes": ["Sound, from the elastic constants by VASP's LAK: in a polycrystal 4.44 km/s lengthwise and 2.30 in shear, from a bulk modulus of 67.9 GPa, a shear modulus of 28.2 GPa and a density of 5.35 g/cm³. Its acoustic impedance is 23.8 MRayl.", "The three waves' speeds in km/s are 4.14, 2.68 and 2.68 along a. Over all directions they range from 1.83 to 4.72.", "Debye temperature: 264 K, from a mean speed of 2.55 km/s, which is over the single crystal's directions and weights the slowest waves most.", "Cahill's model gives 0.58 W/(m K) at 300 K for the conductivity that its lattice would have as a glass, which is roughly the least that it could have.", "Slack's formula gives 2 W/(m K) at 300 K, for 14 atoms in the primitive cell and a Grüneisen parameter of 1.89, which is only guessed from Poisson's ratio, 0.32. No scattering of phonons was calculated."]}, "run_times": {"this_calculation": ["The learned potential PET-OMat, finite-difference Hessian to precondition DFT's relaxation, 3 runs (14 atoms): 9 to 10 s each on 4 vCPUs (AMD EPYC), summing to 29 s.", "VASP, LAK relaxation in a fixed cell for the elastic constants, 3 runs (14 atoms, 4×4×4 k-mesh, spin-polarised): from 4.8 min (2 steps) to 18 min (4 steps) on 16 vCPUs, summing to 35 min.", "Together these used 9.4 vCPU-hours."]}}